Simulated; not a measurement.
{"step": "MoCp(NO)* → Mo(Cp)* + NO*", "abbreviations": {"Cp": "cyclopentadienyl, C5H5"}, "face": "Mo(321)", "about": "Part of a network of reactions for the thermal atomic layer deposition of Mo on itself. The slab was cut from the crystal at rev-vdW-DF2's lattice (a = 3.149 Å), and is 8.2 Å thick, with its lowest 45% of atoms held. It has narrow (110) terraces, between close-packed steps. In rev-vdW-DF2's tests of this slab with Cl, CO and an adatom, a finer k-mesh than the energies' moved an energy of adsorption by up to 0.02 eV (0.9%), a wider cell (where the site was the same) by 0.010 eV (0.5%), and more held layers by 0.007 eV (0.4%), where the percentages are of those energies' mean size.", "method": "Plane-wave PAW DFT in our DFT code. rev-vdW-DF2 made the structures and vibrations, from starts that learned potentials proposed, and r²SCAN+rVV10, optB88-vdW and RPBE are single points on those structures. optB88-vdW is close kin to rev-vdW-DF2, so their agreement shows little, and RPBE has no dispersion, so it binds large fragments too weakly. A star marks what is adsorbed. Each fragment is alone in its cell on a clean face, where a film that grows is crowded and rough. Energies are electronic, with no zero-point energy unless they say so. The slab is Mo66, with its lowest 30 atoms held, in a cell of 1.11 nm² by 25 Å, with a dipole correction. Its k-mesh is 2×2 shifted for structures and 3×3 for energies, which are extrapolated from a Gaussian smearing of 0.2 eV. Each energy had a search for lower electronic states. rev-vdW-DF2's also tested for a magnet, and the other methods have spin only where it found one. Wavenumbers are with the slab held still, so by the reduced mass the stretch of a bond to one of its atoms is too low, by up to about half where that atom is much the lighter. Reactants and products are each at their lowest found, and apart, from runs that aren't among those timed here. Atoms count as bonded within 1.22 times the sum of their covalent radii plus 0.1 Å, and hollows of different stacking aren't told apart.", "search": "The learned potential PET-MAD began 18 scans and 40 guesses with the bonds half made, and refined the lowest, which it also tried at 24 other places. Another learned potential climbed from 32 copies of the lowest tops. DFT tried 4 of the lowest paths, and a lower one may exist. Moves between sites and conformers are taken to be faster than the step. One calculator jumped between all these structures, which is the likely cause of any warning on its trajectory's energy.", "known_errors": ["Against 15 barriers of small molecules on Ru, Rh, Ir and NiAl, derived from measurements (three are those of functionals that match molecular beams, one of them RPBE), the mean absolute error was 0.41 eV (46% of the mean size) in rev-vdW-DF2, 0.50 (55%) in r²SCAN+rVV10, 0.35 (39%) in optB88-vdW and 0.16 (18%) in RPBE. On average rev-vdW-DF2 put the 7 from the gas 0.56 eV (77%) too low, the 5 splittings on the surface 0.29 eV (31%) too low and the 3 recombinations 0.28 eV (22%) too high. In rev-vdW-DF2, 29 differences between them of over 0.2 eV (0.87 on average) were 58% off, and 86% had the right sign. So rev-vdW-DF2 missed our pass mark (0.2 eV and 25%, with differences under 50% off and 85% right in sign). RPBE met it. Trends between faces are barely tested. No measured case had a halogen, a precursor or a large ligand, or was on Mo or a silicide.", "In all 26 whole reactions that were checked against tabulated enthalpies (of metal halides, carbonyls and RuO₄), all four methods put the way from the gaseous precursor to the film too far uphill, by a mean 1.6 to 1.9 eV a molecule (47% to 57% of the mean size). Their spread doesn't show this error, and how it's shared among the steps is unknown.", "A random 162 steps were searched again on PET-MAD alone, about three times as hard and from another seed. In rev-vdW-DF2 its top was over 0.1 eV lower (about 14% of a typical barrier) in 24, and that much higher in 11. Only 10 of the lower ones were converged saddles that lead to the products, and those were at most 0.5 eV lower.", "As a test of the program alone, VASP made r²SCAN+rVV10 single points on the same structures for 1099 steps of smaller fragments without spin. Its barriers differed from our DFT code's by a mean 0.004 eV (0.6% of their mean size), and by at most 0.03."], "outcome": "The top is a saddle that was converged on DFT's forces, with a negative curvature along its mode. DFT relaxations from its two sides gave the structures before and after it. Those could stop at 0.05 eV/Å, so either may be a shelf and no true minimum.", "reaction_energy_eV": {"rev-vdW-DF2": 0.16, "r²SCAN+rVV10": 0.11, "optB88-vdW": 0.15, "RPBE": -0.03, "range": "0.19 eV, 169% of their mean size (0.05 eV without RPBE)", "signs": "too near zero to tell"}, "in_rev-vdW-DF2": {"apart": {"MoCp(NO)*": "Mo to 6 Mo; C to 1 Mo (×2); C to 3 Mo; H to 1 Mo; C to 2 Mo (×2); N to 3 Mo; O to 1 Mo", "Mo(Cp)*": "Mo to 6 Mo; C to 1 Mo (×2); C to 3 Mo (×2); H to 1 Mo (×2)", "NO*": "N to 3 Mo; O to 1 Mo"}, "along_the_path": {"before": {"eV_against_the_top_on_the_structures_mesh": -0.67, "parting_Mo1–N12_Å": 2.05, "bonded": "Mo to 6 Mo; N to 3 Mo; O to 1 Mo"}, "top": {"eV_against_the_top_on_the_structures_mesh": 0.0, "parting_Mo1–N12_Å": 2.65, "bonded": "Mo to 6 Mo; C to 1 Mo (×2); N to 2 Mo; O to 1 Mo"}, "after": {"eV_against_the_top_on_the_structures_mesh": -0.24, "parting_Mo1–N12_Å": 3.51, "bonded": "Mo to 6 Mo; N to 2 Mo; O to 1 Mo"}}, "at_the_top": {"bonds_to_the_slab_Å": {"Mo1–Mo(s)": [2.64, 2.67, 2.73, 2.99, 3.03, 3.09], "C6–Mo(s)": [2.66], "C8–Mo(s)": [2.6], "N12–Mo(s)": [1.9, 2.28], "O13–Mo(s)": [2.07]}, "own_bonds_Å": {"Mo1–C2": 2.37, "Mo1–C4": 2.37, "C2–C4": 1.42, "Mo1–C6": 2.27, "C4–C6": 1.43, "Mo1–C8": 2.25, "C6–C8": 1.46, "Mo1–C10": 2.35, "C2–C10": 1.42, "C8–C10": 1.44, "N12–O13": 1.32}, "bader_charge_e": -1.09, "bader_charges_e": {"Mo1": 0.57, "C2": -0.11, "C4": -0.11, "C6": -0.22, "C8": -0.24, "C10": -0.12, "N12": -0.52, "O13": -0.58}, "work_function_eV": {"clean": 4.45, "with_it": 4.16}, "d_band_centre_of_the_bonded_atoms_when_clean_eV": -0.19, "largest_move_of_a_slab_atom_Å": 0.19, "wavenumbers_cm-1": "154i 66 84 104 113 119 145 187 248 299 318 328 342 477 554 571 755 774 780 799 847 869 903 940 968 1003 1043 1072 1077 1190 1269 1330 1376 1386 2685 2771 3127 3141 3148", "structure_Å": "Mo1 0.00 0.00 0.92; C2 0.20 0.37 3.26; H3 0.89 -0.21 3.86; C4 -1.16 0.03 2.99; H5 -1.68 -0.85 3.37; C6 -1.69 0.98 2.07; H7 -2.77 1.15 1.83; C8 -0.64 1.97 1.81; H9 -0.85 3.00 1.41; C10 0.51 1.58 2.58; H11 1.45 2.13 2.63; N12 0.21 -2.58 1.52; O13 1.24 -3.25 2.00; Mo(s) -0.99 0.37 -1.53; Mo(s) 1.07 -1.49 -1.49; Mo(s) 0.01 2.69 -0.60; Mo(s) 2.03 0.88 -0.68; Mo(s) -0.99 -2.30 0.07; Mo(s) -2.85 -0.36 0.08; Mo(s) 1.12 -4.16 0.15"}}, "run_times": ["a search for a fragment's poses with the learned potential PET-MAD (79 atoms): 927 s on 16 vCPUs (AMD EPYC).", "a search for a step's saddles with the learned potential PET-MAD (79 atoms): 1,443 s on 16 vCPUs (Intel Xeon).", "rev-vdW-DF2 search for a saddle and its ends in our DFT code, with the learned potential PET-MAD choosing the steps, 2 runs (79 atoms): 609 to 5,544 s each on 16 vCPUs (AMD EPYC, Intel Xeon).", "rev-vdW-DF2 relaxation of a slab in our DFT code (66 atoms): 29 s on 16 vCPUs (AMD EPYC).", "rev-vdW-DF2 single point on a slab in our DFT code, with a search for lower electronic states, 3 runs (66 to 79 atoms): 16 to 331 s each on 16 vCPUs (AMD EPYC).", "r²SCAN+rVV10 single point on a slab in our DFT code, with a search for lower electronic states, 2 runs (66 to 79 atoms): 117 to 167 s each on 16 vCPUs (AMD EPYC).", "optB88-vdW single point on a slab in our DFT code, with a search for lower electronic states, 2 runs (66 to 79 atoms): 36 to 64 s each on 16 vCPUs (AMD EPYC).", "RPBE single point on a slab in our DFT code, with a search for lower electronic states, 2 runs (66 to 79 atoms): 34 to 64 s each on 16 vCPUs (AMD EPYC).", "searches for saddles and their ends with a learned potential, and not DFT (79 atoms): 33 s on one shared H100.", "rev-vdW-DF2 force constants of an adsorbate by finite differences in our DFT code, 3 runs (79 atoms): 657 to 1,070 s each on 16 vCPUs (AMD EPYC, Intel Xeon)."]}